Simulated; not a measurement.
{"formula": "CoZnSb6", "space_group": "C2/m", "property": "electric field gradients and quadrupole couplings", "method": {"name": "r²SCAN+rVV10", "program": "dft", "known_error": "In our tests on 74 crystals, 83 quadrupole couplings of various elements lay typically 10% from the measured ones, and within 25% four times in five, though small ones can be far off."}, "notes": ["The gradients are for atoms at rest. Vzz is the tensor's principal value of largest size. A coupling is the size of eQVzz/h, for the isotope's tabulated quadrupole moment Q (Stone, IAEA, INDC(NDS)-0833, 2021). A site's number counts its element's sites in the structure's order.", "Spin–orbit coupling is left out, which can move the gradients at and beside Sb. In our tests it moved some heavy elements' by next to nothing, and Bi's in Bi₂Se₃ by over half.", "The remaining notes are on the crystal's structure and ground state.", "r²SCAN puts the magnetic metals Cr, Fe and Co too low in energy beside many of their compounds, so one that has been made can seem unstable, most of all where that element is among its competing phases."], "caution": "Some of these results are doubtful; see the notes after them.", "values": {"sites": {"Co": {"Vzz_1e21_V_per_m2": 1.95, "asymmetry": 0.7, "isotope": "59Co", "quadrupole_coupling_size_MHz": 19.9, "highest_NQR_line_MHz": 4.03}, "Zn": {"Vzz_1e21_V_per_m2": 1.27, "asymmetry": 0.84, "isotope": "67Zn", "quadrupole_coupling_size_MHz": 3.75, "highest_NQR_line_MHz": 1.02}, "Sb1": {"Vzz_1e21_V_per_m2": 9.6, "asymmetry": 0.16, "Vzz_axis": "along a", "isotope": "121Sb", "quadrupole_coupling_size_MHz": 126, "highest_NQR_line_MHz": 37.6}, "Sb2": {"Vzz_1e21_V_per_m2": -21.9, "asymmetry": 0.62, "Vzz_axis": "along b", "isotope": "121Sb", "quadrupole_coupling_size_MHz": 288, "highest_NQR_line_MHz": 81.1}, "Sb3": {"Vzz_1e21_V_per_m2": -16.6, "asymmetry": 0.68, "Vzz_axis": "at 27° to its shortest bond (to Co)", "isotope": "121Sb", "quadrupole_coupling_size_MHz": 217, "highest_NQR_line_MHz": 60.6}, "Sb4": {"Vzz_1e21_V_per_m2": -15.1, "asymmetry": 0.63, "Vzz_axis": "at 16° to its shortest bond (to Co)", "isotope": "121Sb", "quadrupole_coupling_size_MHz": 198, "highest_NQR_line_MHz": 55.7}}}, "structure": {"cell": {"a": 13.14, "b": 9.211, "c": 9.377, "beta": 134.29}, "sites": [["Co", "4e", 0.25, 0.25, 0], ["Zn", "4f", 0.25, 0.25, 0.5], ["Sb", "4i", 0.1483, 0, 0.2924], ["Sb", "4i", 0.1574, 0, 0.9861], ["Sb", "8j", 0.0163, 0.3408, 0.6697], ["Sb", "8j", 0.156, 0.3436, 0.1418]], "relaxed_in": "r²SCAN+rVV10", "starting_structure": "a calculated one from the Alexandria database"}, "ground_state": {"method": "r²SCAN+rVV10", "program": "dft", "energy_above_hull_meV_per_atom": 111, "magnetic_order": "none"}, "notes_on_the_results": {"notes": ["At Sb1, a coarser mesh of k-points changes the gradient by 5%.", "By Löwdin's projections, Sb2's p orbital along the axis of Vzz holds 1.21 electrons, and the two across it 1.00 each on average; Sb3's p orbital along the axis of Vzz holds 1.27 electrons, and the two across it 1.06 each on average; Sb4's p orbital along the axis of Vzz holds 1.23 electrons, and the two across it 1.07 each on average. These counts move charge from anions to cations, so they compare only between sites with like neighbours, and to about 0.03 electron. In our tests such counts followed large changes of a gradient, but not always those of about 10%.", "At Co and Zn, a coarser mesh of k-points may change the gradient by up to a quarter, or by 0.04 × 10²¹ V/m² where it is small.", "Where the asymmetry is near 1, Vzz's sign and axis say little."]}, "run_times": {"this_property": ["r²SCAN+rVV10 single point with electric field gradients, 2 runs (16 atoms): 34 s (6×6×6 k-mesh) and 49 s (500 k-points) on 16 vCPUs (Intel Xeon).", "r²SCAN+rVV10 single point (16 atoms, 6×6×6 k-mesh): 62 s on 16 vCPUs (Intel Xeon).", "Together these used 39 vCPU-minutes."]}}